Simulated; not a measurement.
{"capacitor": "A film of polar (Pca2₁) Hf₀.₅Zr₀.₅O₂ (111), 6 cation planes thick, at −1% strain, between Ru(0001) electrodes", "model": "It's a periodic stack at 0 K, which starts as one domain with abrupt, coherent interfaces, though the search may move their outermost anions. One slab of the electrode joins the film's top to the next image's bottom, which shorts the capacitor. The cell's area is 44.4 Å², each plane has 4 of the film's cations, and the electrodes are strained onto it. The alloy is one ordered arrangement, with the same composition in every layer, so its gap can differ from a random alloy's. The strain is biaxial, and counted from the stress-free polar bulk. Below, the bulk is a crystal that is held at the film's lattice in the plane, and relaxed across it. Unless a change is named, the film starts stoichiometric, with each face ending in a whole plane of O, one for each outermost cation. Its polar axis is at about 55° to its normal. Polarisation is counted from the cubic fluorite's, with every O kept between its two planes of cations.", "method": "Plane-wave PAW DFT in VASP 6.6.1 at 520 eV, with 4 irreducible k-points, Gaussian smearing of 0.15 eV and no spin. For each face the learned potential PET-MAD proposed structures, from a basin-hopping search of the registry and the outermost atoms' places, at one orientation of the electrode. Where it found several low ones, they were ranked by three DFT steps each, in a film of 4 cation planes whose middle was held as in the bulk. The whole stack's atoms and its third cell vector were then relaxed in r²SCAN+rVV10, with PET-MAD proposing the steps. Every other method is a single point on that structure. A barrier is the distance from the Fermi level to the film's band edge, extrapolated to its outermost cations along the straight line of the electrostatic potential at its middle's atoms, whose slope is the field. In a polar (001) fluorite that line is fitted with a tail from each face, which falls to 31% a plane, so its field is the one that the middle would have without the faces' distortions. r²SCAN+rVV10's edges are those of a crystal that repeats the film's middle, on a Γ-centred mesh and without spin–orbit coupling. Each other method's edges are those, moved by its difference from r²SCAN+rVV10 in the bulk. r²SCAN+rVV10, PBEsol, LDA and RPBE, whose gaps are too small, are each self-consistent in the whole stack, as is TASK, whose gap is wider. The values with HSE06's edges keep r²SCAN+rVV10's potential and Fermi level in the stack. The polarisation is the Berry phase of the crystal that repeats the middle, and the displacement field adds the electrons' response to the film's field, by PBEsol's optical permittivity. A layer's offset is null where it lacks a fifth or more of the bulk's anions. A contact is a pair within 1.2 times the sum of its covalent radii, and isn't a bond where anions lie between two metals.", "known_errors": "These ideal interfaces miss our marks against measured ones, which are rough, oxidised and full of defects. Our 52 barriers with HSE06's edges are a mean of 0.6 eV (28%) off, counting three that we couldn't calculate as wholly wrong, and their changes between electrodes 0.47 eV (94%), with 71% of signs right. In GaN the Fermi level always came out too near the valence band, by up to 1.2 eV. In our own tests, HSE06 in the whole stack differed from its edges alone by a mean of 0.15 eV, and by up to 0.7 (25%). An electrode twice as thick moved two stacks' barriers by up to 0.07 eV (3%), and Quantum ESPRESSO matched VASP's PBEsol barriers to a mean of 0.01 eV (under 1%). The barriers' changes on switching also miss our mark. Eight are a mean of 0.7 eV (130%) from measured ones, which is worse than guessing no change. SrRuO₃'s screening length on BaTiO₃ is 2.1 and 3.4 times two measured ones. An electrode twice as thick moved two stacks' changes by 0.05 eV (14 and 10%). Faces of nearly the same energy can have very different barriers, and the search can miss a lower one. Between HfO₂, Hf₀.₅Zr₀.₅O₂ and ZrO₂ on one electrode, beyond the usual shift between those films, 30% of the barriers differed by over 0.25 eV (14% of their mean), and the worst by 2.5 eV, which can reverse the change on switching. So such a difference may come from the face that was found, and not from the film or electrode.", "numerical_checks": "The relaxation took 4 DFT points, and left a largest force of 0.029 eV/Å. A single point with spin ended with no moment over 0.05 µB. A finer k-mesh moves PBEsol's barriers by up to 0.005 eV (0.1% of its gap), and the voltage across the film from 0.204 to 0.200 V (by 2%).", "the_film's_bulk": {"lattice": "held at the film's in the plane", "atoms_in_its_cell": 12, "that_cell's_r²SCAN+rVV10_edges_A": [5.221, 5.017, 5.041], "angles_deg": [89.2, 89.3, 89.3], "gaps_eV": {"r²SCAN+rVV10": 4.62, "PBEsol": 4.05, "LDA": 4.0, "RPBE": 4.16, "TASK": 5.35, "HSE06": 5.77}, "the_polar_phase's_r²SCAN+rVV10_polarisation_across_the_film_uC_per_cm2": 33.8, "its_PBEsol_optical_permittivity": 5.3}, "the_electrodes": {"crystal": "hcp Ru", "face": "Ru(0001)", "r²SCAN+rVV10_bulk_a_b_c_A": [2.699, 2.699, 4.255], "principal_strains_to_fit_the_film_percent": [1.6, -1.1], "atomic_planes": 6, "atoms_in_its_first_plane": {"Ru": 7}}, "on_switching": {"about": "The downward state is the upward one inverted. Each polarity has its own lowest interfaces, so these include any change in their bonding or registry, which a real electrode may not follow. The effective screening length is ε₀ times the barrier's change over the displacement field's, and is negative where that bonding outweighs the imperfect screening.", "either_electrode": {"electron_barrier_with_the_polarisation_pointing_away_less_towards_it_eV": {"r²SCAN+rVV10": -0.23, "PBEsol": -0.2, "LDA": -0.2, "RPBE": -0.21, "TASK": -0.25, "the_methods_agree_in_sign": "yes", "PBEsol_on_a_finer_k-mesh": -0.2}, "r²SCAN+rVV10_effective_screening_length_A": -0.027}}, "polarised_upwards": {"outcome": "It stays polar, with 108% of the bulk's polarisation across its middle.", "between_the_outermost_cation_planes_A": 14.86, "barriers_at_the_bottom_and_top_eV": {"HSE06's edges on r²SCAN+rVV10's line-up": {"for_electrons": [2.23, 2.46], "for_holes": [3.54, 3.31]}, "r²SCAN+rVV10": {"for_electrons": [1.81, 2.04], "for_holes": [2.8, 2.57]}, "PBEsol": {"for_electrons": [1.55, 1.76], "for_holes": [2.49, 2.29]}, "LDA": {"for_electrons": [1.5, 1.7], "for_holes": [2.49, 2.29]}, "RPBE": {"for_electrons": [1.62, 1.83], "for_holes": [2.54, 2.33]}, "TASK": {"for_electrons": [2.17, 2.42], "for_holes": [3.18, 2.93]}, "PBEsol_on_a_finer_k-mesh": {"for_electrons": [1.55, 1.75], "for_holes": [2.49, 2.29]}}, "upward_field_in_the_film_MV_per_cm": {"r²SCAN+rVV10": 1.6, "PBEsol": 1.4, "LDA": 1.4, "RPBE": 1.4, "TASK": 1.7}, "r²SCAN+rVV10_in_the_middle": {"upward_polarisation_of_its_structure_at_no_field_uC_per_cm2": 36.7, "upward_displacement_field_uC_per_cm2": 37.4, "strain_across_the_film_percent": 0.0}, "r²SCAN+rVV10_cation_planes_from_the_bottom": {"height_A": [0.0, 2.99, 5.96, 8.94, 11.91, 14.86], "cations'_offset_above_their_layer's_anions_A": [0.17, 0.19, 0.19, 0.19, 0.19, 0.24], "that_offset_in_the_bulk_A": [0.18, 0.18, 0.18, 0.18, 0.18, 0.18], "states_at_the_Fermi_level_per_eV_and_cation": [0.086, 0.005, 0.00025, 0.00031, 0.0056, 0.12], "nearest_phase_of_each_layer": ["polar upwards", "polar upwards", "polar upwards", "polar upwards", "polar upwards", "polar upwards, but distorted"], "cations'_mean_Bader_charge_e": [2.57, 2.67, 2.67, 2.67, 2.67, 2.52]}, "r²SCAN+rVV10_interfaces": {"bottom": {"outermost_cations_to_the_electrode's_first_plane_A": 2.93, "that_plane's_buckling_A": 0.15, "outermost_non-metals'_heights_beyond_those_cations_A": {"O": [0.76, 0.81, 0.87, 1.0]}, "contacts_from_the_film_to_the_electrode": [{"pair": "O–Ru", "per_nm2": 11.3, "shortest_and_mean_A": [1.99, 2.2]}, {"pair": "Zr–Ru", "per_nm2": 18.0, "shortest_and_mean_A": [2.98, 3.46]}, {"pair": "Hf–Ru", "per_nm2": 15.8, "shortest_and_mean_A": [3.04, 3.45]}], "Bader_charge_of_the_electrode's_nearer_half_e_per_nm2": 1.44, "outermost_non-metals'_mean_Bader_charges_e": {"O": -1.25}, "search": "Of 192 structures relaxed on PET-MAD, no other was distinct and low enough to try in DFT."}, "top": {"outermost_cations_to_the_electrode's_first_plane_A": 2.82, "that_plane's_buckling_A": 0.16, "outermost_non-metals'_heights_beyond_those_cations_A": {"O": [-0.35, 0.67, 0.75, 0.81]}, "contacts_from_the_film_to_the_electrode": [{"pair": "O–Ru", "per_nm2": 6.8, "shortest_and_mean_A": [2.04, 2.1]}, {"pair": "Zr–Ru", "per_nm2": 18.0, "shortest_and_mean_A": [2.95, 3.41]}, {"pair": "Hf–Ru", "per_nm2": 13.5, "shortest_and_mean_A": [2.99, 3.3]}], "Bader_charge_of_the_electrode's_nearer_half_e_per_nm2": -0.8, "outermost_non-metals'_mean_Bader_charges_e": {"O": -1.28}, "search": "PET-MAD relaxed 192 structures, and DFT tried 4. In J/m² over the chosen one they had 0.00, 0.05, 0.06, 0.30 in r²SCAN+rVV10, roughly, and 0.00, 0.02, 0.09, 0.32 on PET-MAD."}}, "r²SCAN+rVV10_structure": {"formula": "O48Hf12Zr12Ru42", "cell_A": [[-3.451, 6.165, 0.0], [-7.197, 0.0, 0.0], [3.641, -0.374, 31.092]], "only_these_atoms_are_printed": "those from 0.7 Å inside the outermost cations' planes to 3.7 Å outside", "atoms_x_y_z_A": "Ru -5.73 2.92 -2.99; Ru -7.75 4.65 -2.97; Ru -3.73 1.14 -2.96; Ru -6.24 0.36 -2.94; Ru -1.14 1.98 -2.92; Ru -3.21 3.79 -2.87; Ru -5.24 5.53 -2.84; O -7.72 4.39 -1.00; O -1.05 1.60 -0.87; O -5.56 1.05 -0.81; O -3.23 4.14 -0.76; O -5.39 5.28 -0.44; Hf -3.49 6.13 -0.10; Zr -5.13 3.14 -0.08; Zr -7.25 6.13 -0.02; Hf -8.85 3.19 0.20; O -3.46 1.98 0.53; O -4.97 5.44 14.30; O -8.54 3.49 14.51; Hf -6.66 4.23 14.72; Zr -3.20 4.21 14.87; Zr -1.06 1.29 14.92; Hf -4.84 1.35 14.94; O -6.46 0.12 15.53; O -2.93 1.73 15.61; O -5.01 3.35 15.67; Ru -5.86 0.43 17.59; Ru -3.11 1.39 17.65; Ru -7.24 4.90 17.66; Ru -7.79 2.31 17.69; Ru -5.20 3.20 17.70; Ru -4.62 5.79 17.73; Ru -2.56 4.04 17.75"}}, "run_times": ["r²SCAN+rVV10 relaxation of the film's bulk crystal in VASP, 2 runs (12 atoms): 830 to 1,109 s each on 32 vCPUs (AMD EPYC).", "r²SCAN+rVV10, PBEsol, LDA, RPBE, TASK band edges of the film's bulk crystal in VASP (12 atoms): 115 s on 32 vCPUs (AMD EPYC).", "HSE06 band edges of the film's bulk crystal in VASP (12 atoms): 2,761 s on 32 vCPUs (AMD EPYC).", "r²SCAN+rVV10 Berry phases and PBEsol optical permittivity of the film's bulk crystal in VASP (12 atoms): 871 s on 32 vCPUs (Intel Xeon).", "r²SCAN+rVV10 relaxation of an electrode's bulk crystal in VASP (2 atoms): 217 s on 16 vCPUs (AMD EPYC).", "search for an interface's structure with the learned potential PET-MAD, 2 runs (78 atoms): 460 to 545 s each on 32 vCPUs (AMD EPYC).", "first relaxation of a capacitor with the learned potential PET-MAD, 5 runs (90 to 114 atoms): 16 to 20 s each on 8 vCPUs (AMD EPYC).", "r²SCAN+rVV10 relaxation of a capacitor in VASP, with steps from PET-MAD, 5 runs (90 to 114 atoms): 1,038 to 2,202 s each on 32 vCPUs (AMD EPYC, Intel Xeon).", "r²SCAN+rVV10 single point of a capacitor in VASP, with Bader charges by critic2 (114 atoms): 823 s on 32 vCPUs (AMD EPYC).", "PBEsol, LDA, RPBE single points of a capacitor in VASP (114 atoms): 1,001 s on 32 vCPUs (AMD EPYC).", "PBEsol single point of a capacitor in VASP (114 atoms): 1,162 s on 32 vCPUs (AMD EPYC).", "r²SCAN+rVV10 single point of a capacitor with spin in VASP (114 atoms): 3,132 s on 32 vCPUs (AMD EPYC).", "TASK single point of a capacitor in VASP (114 atoms): 859 s on 32 vCPUs (AMD EPYC).", "r²SCAN+rVV10 band edges and Berry phase of a crystal that repeats the film's middle in VASP (12 atoms): 84 s on 32 vCPUs (Intel Xeon)."]}